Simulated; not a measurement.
{"formula": "UReC2", "space_group": "Pnma", "property": "relaxed structure and formation energy", "method": {"name": "r²SCAN", "program": "dft", "known_error": "On compounds of Pa to Cm in our tests, with or without rVV10, it missed over 50 measured formation enthalpies by 0.07 to 0.08 eV per atom and 147 volumes by 2.2% on average."}, "notes": ["A learned potential took the relaxation's first steps, and DFT finished it. No distortion of lower symmetry was looked for, except any that an order of spins or orbitals brings, so the crystal may be unstable against one.", "The values with spin–orbit coupling rest on a further run, with no atom moved and the spins started along c. All the others leave it out. With Pa to Cm we haven't tested the coupling's effect on the formation energy against measurement, and it can differ much between functionals and between programs.", "The hull is built from a list of measured and predicted phases of these elements, in the same method. Most of those were relaxed by a learned potential and then loosely by DFT, which in a few left the potential's cell as it was.", "In our tests the cohesive energies of 22 transition metals missed by 0.4 eV per atom on average, and a compound carries its elements' errors in proportion.", "In our tests the cohesive energies of Th to Cm missed by up to 1 eV per atom.", "The states at the Fermi level are averaged over about 0.1 eV.", "A label such as C1 counts that element's sites, in the structure's order.", "Our list of phases has no other structure of this formula, so none was compared.", "A partly filled 5f shell has several states in r²SCAN, and a calculation can end in one that is up to 0.1 eV per atom above the lowest, with another gap and another ranking of the magnetic orders. In our tests, r²SCAN's volumes for metals with moments on uranium ran from 4% too small to 7% too large. In our tests against measurement, r²SCAN bound uranium's carbides too weakly, by 0.05 to 0.3 eV per atom, and most where they have least carbon.", "The moments on uranium are the spins alone, without the orbital moment, which opposes the spin and is usually as large or larger. The real moments on uranium, and their order, may be quite different, and in many such metals they vanish.", "Uranium has no stable isotope, so this crystal is radioactive.", "DFT can miss strong correlation in the 5f bands of uranium, so the real states at the Fermi level may be quite different.", "r²SCAN can give a metal moments that are too large, or that the real one lacks, and can choose the wrong order."], "values": {"formation_energy_eV_per_atom": -0.258, "energy_above_hull_meV_per_atom": 0, "cohesive_energy_eV_per_atom": 7.32, "band_gap_eV": 0.0, "states_at_fermi_level_per_eV_per_atom": 0.48, "unenhanced_sommerfeld_coefficient_mJ_per_K2_per_mol_of_atoms": 1.14, "density_g_per_cm3": 15.09, "volume_Å3_per_atom": 12.33, "magnetic_order": "ferromagnetic", "kind_of_order_is_decided_in_this_method": true, "net_moment_μB_per_formula_unit": 1.13, "formation_energy_with_spin_orbit_eV_per_atom": -0.292, "band_gap_with_spin_orbit_eV": 0.0, "states_at_fermi_level_with_spin_orbit_per_eV_per_atom": 0.46, "dimensions_of_bonding": 3, "is_polar": false, "nearest_neighbours_Å": {"Re–C": 2.11, "U–C": 2.39}, "neighbours": {"U": "7 C (2 at 2.39, 1 at 2.41 and 4 at 2.49 Å), 6 U (2 at 3.19, 2 at 3.61 and 2 at 3.69 Å) and 7 Re at 3.22 to 3.32 Å", "Re": "5 C at 2.11 to 2.17 Å, 4 Re (2 at 2.92 and 2 at 3.19 Å) and 7 U at 3.22 to 3.32 Å", "C1": "2 Re at 2.11 and 2.15 Å (175° apart) and 4 U (2 at 2.39 and 2 at 2.49 Å)", "C2": "3 Re (2 at 2.13 and 1 at 2.17 Å) and 3 U (1 at 2.41 and 2 at 2.49 Å)"}, "lowest_mixture_of_other_formulas": [{"formula": "U2Re2C3", "space_group": "C2/m", "share_of_atoms": 0.875, "formation_energy_eV_per_atom": -0.29, "structure_is_from": "the Materials Project"}, {"formula": "C", "share_of_atoms": 0.125}], "energy_above_that_mixture_meV_per_atom": -4}, "structure": {"cell": {"a": 5.629, "b": 3.189, "c": 10.992}, "sites": [["U", "4c", 0.0812, 0.25, 0.1411], ["Re", "4c", 0.4244, 0.25, 0.8957], ["C", "4c", 0.164, 0.25, 0.7571], ["C", "4c", 0.2411, 0.25, 0.4922]], "relaxed_in": "r²SCAN", "before_relaxation": {"source": "a calculated one from the Materials Project", "space_group": "Pnma", "cell": {"a": 5.63, "b": 3.19, "c": 10.999}, "sites": [["U", "4c", 0.0819, 0.25, 0.1413], ["Re", "4c", 0.4237, 0.25, 0.8959], ["C", "4c", 0.1627, 0.25, 0.7575], ["C", "4c", 0.2429, 0.25, 0.4927]]}}, "notes_on_the_results": {"notes": ["Through its 7 C, U shares faces with 2 U, edges with 4 U and 7 Re, and corners with 4 U and 3 Re. Through its 5 C, Re shares edges with 7 U and 2 Re, and corners with 3 U and 4 Re (Re–C–Re 97 to 175°).", "The formation energy is relative to α-U, hcp Re and graphite.", "The relaxed crystal is itself among the listed phases, one from the Materials Project, and the Materials Project or the COD lists a sample in its space group."]}, "run_times": {"relaxation_and_ground_state": ["r²SCAN single point, 2 runs (16 atoms): 31 s (216 k-points, light settings) and 50 s (60 k-points, spin-polarised) on 4 vCPUs (AMD EPYC).", "r²SCAN single point, 12 runs (spin-polarised): from 25 s (16 atoms, 216 k-points, light settings) to 3.0 min (32 atoms, 108 k-points, light settings) on 16 vCPUs (AMD EPYC), summing to 15 min.", "r²SCAN relaxation, 2 runs (16 atoms, 216 k-points, spin-polarised): 2.4 min (8 steps) and 3.4 min (7 steps) on 16 vCPUs (AMD EPYC).", "r²SCAN single point with band energies (16 atoms, 462 k-points, bands at 228 k-points, spin-polarised): 1.8 min on 16 vCPUs (AMD EPYC).", "r²SCAN single point with density of states (16 atoms, 135 k-points, 1,080-point k-mesh for the density of states, spin-polarised): 42 s on 16 vCPUs (AMD EPYC).", "r²SCAN+SOC single point with density of states (16 atoms, 135 k-points, 1,080-point k-mesh for the density of states): 5.9 min on 16 vCPUs (AMD EPYC).", "Together these used 8.0 vCPU-hours."]}}